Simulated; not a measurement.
{"material": "amorphous Al₆₀Si₂₆K₁₄ oxide", "family": "silicate glasses and oxynitrides", "design": {"base": "Al", "second": "Si", "second_percent": 26, "third": "K", "third_percent": 14, "fourth": null, "fourth_percent": 0, "nitrogen": 0}, "nominal_atomic_percent": {"Al": 24.1, "K": 5.62, "O": 59.84, "Si": 10.44}, "method": "One cell of this glass, which learned potentials quenched from the melt and DFT then relaxed. One cell's values scatter about the glass's. Springs kept the hot anions from pairing. So fast a quench leaves more disorder than a real glass has, and the composition may really crystallise or unmix. VASP then calculated the cells in r²SCAN+rVV10 at one k-point, without spin. A cell counts as relaxed if no force is over 0.15 eV/Å. A learned potential proposes how the ions follow a strain or a field, and directions in which it slides are pinned. That can leave one cell's modulus a fifth too high. The moduli are Voigt's averages, an upper bound. Neighbours are counted within 1.32 times the cation's usual distance to its three nearest anions, and their means are over the cations. The mean bond length averages each kind of bond's median. The formation energy is from the elements' crystals and molecules, whose runs had their own cutoff and k-meshes, with no correction. The electrons' responses are plain r²SCAN's. The spectrum is of independent electrons on a finer mesh, with the empty bands raised by HSE06's shift. Tauc's line is fitted where α is 30,000 to 200,000 per cm, and no gap is given where it ends well below the cells' lowest transitions. The index is at 633 nm, from ε∞ in a finite field, with that spectrum's dispersion.", "check_against_measurements": {"summary": "Against measurements on dense films and bulk glasses of oxides and oxynitrides, this method's mean error, and its root-mean-square error in a change, were: density 1% low and 5% (45 cases); Young's modulus 18% low and 21% (29 cases); index 1% high and 3% (34 cases); dielectric constant κ 3% low and 37% (76 cases); Tauc gap 13% low and 23% (31 cases, and 1 with no value). Over amorphous materials of all sorts, they were 1% high and 2% for 50 bond lengths, and 1% high and 13% for 53 coordination numbers. No formation energy or thermal conductivity was compared.", "properties": {"density": {"bar": "met", "least_change_taken_as_resolved": "12%"}, "Young's modulus": {"bar": "missed, with an error in a change of 21% (23% among films), against a bar of 11% and 64% for predicting no change", "least_change_taken_as_resolved": "26%"}, "refractive index": {"bar": "missed, with an error in a change of 4.1% among films, against a bar of 3.5% and 19% for predicting no change", "least_change_taken_as_resolved": "7%"}, "dielectric constant κ": {"bar": "missed, with an error in a change of 37% (45% among films), against a bar of 15% and 90% for predicting no change", "least_change_taken_as_resolved": "57%"}, "Tauc gap": {"bar": "missed, with an error in a change of 23%, against a bar of 9% and 39% for predicting no change", "least_change_taken_as_resolved": "26%"}, "mean bond length": {"bar": "missed, with an error in a change of 2.7% among films, against a bar of 2% and 22% for predicting no change", "least_change_taken_as_resolved": "4%"}, "mean coordination number": {"bar": "missed, with an error in a change of 13% (15% among films), against a bar of 10% and 69% for predicting no change", "least_change_taken_as_resolved": "17%"}}}, "atoms_in_the_cell": {"Al": 25, "K": 5, "O": 62, "Si": 11}, "density_g_per_cm3": 2.605, "youngs_modulus_gpa": 81.802, "mean_coordination": 4.561, "mean_bond_length_angstrom": 1.974, "formation_energy_ev_per_atom": -3.044, "static_dielectric_constant": 6.399, "refractive_index": 1.562, "tauc_gap_ev": 5.671, "bulk_modulus_gpa": 59.542, "shear_modulus_gpa": 32.18, "electronic_dielectric_constant": 2.405, "hse06_gap_between_levels_at_gamma_ev": 5.163, "failures": [], "structure_from_the_learned_potential": {"cubic_cell_side_angstrom": 11.179, "positions_angstrom": {"Al": [[2.776, 8.043, 1.521], [10.525, 3.047, 2.083], [0.379, 3.771, 9.545], [2.678, 5.363, 5.375], [10.864, 9.14, 8.618], [6.175, 9.511, 6.338], [3.527, 3.892, 10.823], [5.426, 5.789, 4.491], [3.388, 8.34, 4.781], [7.906, 9.185, 1.598], [9.373, 5.041, 3.215], [1.239, 0.664, 8.707], [5.354, 8.837, 3.143], [2.895, 2.448, 5.103], [10.642, 11.103, 6.26], [2.761, 11.027, 6.688], [0.891, 8.609, 5.945], [2.241, 3.895, 2.547], [5.283, 6.719, 11.164], [7.066, 4.351, 6.951], [9.62, 1.857, 9.608], [8.654, 7.001, 7.286], [4.541, 1.011, 9.164], [8.757, 4.568, 11.079], [8.203, 9.827, 7.869]], "K": [[6.637, 0.698, 0.405], [1.375, 11.135, 3.362], [4.944, 6.497, 7.722], [2.008, 6.754, 9.482], [7.725, 1.577, 3.893]], "O": [[10.069, 1.431, 5.601], [9.869, 10.361, 7.734], [7.332, 10.995, 6.632], [11.009, 8.313, 10.411], [4.824, 10.694, 10.033], [7.621, 8.456, 6.793], [2.177, 9.224, 0.354], [1.291, 7.254, 1.976], [9.246, 6.196, 10.717], [4.857, 5.079, 10.345], [1.46, 5.827, 6.483], [3.269, 2.635, 3.347], [10.393, 1.356, 2.148], [5.437, 7.973, 9.925], [7.365, 2.662, 6.369], [0.066, 5.141, 8.531], [3.562, 8.736, 3.01], [7.153, 9.931, 9.214], [3.92, 6.655, 5.166], [10.634, 6.144, 3.563], [1.976, 5.282, 3.663], [11.002, 9.782, 5.234], [5.005, 4.537, 3.414], [0.883, 3.561, 1.636], [7.227, 3.79, 10.612], [8.289, 7.786, 2.538], [1.135, 2.516, 4.768], [0.203, 2.002, 9.06], [6.208, 9.509, 1.853], [5.757, 1.28, 8.016], [8.556, 8.785, 0.034], [2.976, 0.673, 8.418], [11.088, 10.315, 1.075], [8.608, 10.73, 1.975], [2.608, 9.405, 5.947], [9.926, 3.487, 10.287], [8.085, 5.49, 7.813], [10.176, 6.664, 6.491], [9.437, 0.747, 10.919], [5.225, 9.201, 4.896], [3.787, 6.934, 0.754], [1.028, 0.214, 7.035], [5.075, 9.37, 7.702], [10.66, 4.006, 6.272], [10.015, 3.443, 3.829], [0.673, 10.436, 9.66], [6.349, 5.449, 5.845], [9.324, 4.249, 1.574], [3.413, 3.904, 5.829], [3.416, 0.882, 5.53], [3.642, 3.854, 1.372], [8.396, 1.478, 8.462], [5.766, 2.176, 2.231], [0.844, 8.381, 7.666], [2.009, 3.993, 10.097], [9.271, 8.077, 8.753], [5.888, 4.025, 8.219], [5.868, 7.133, 3.354], [6.678, 6.324, 0.964], [7.713, 5.398, 3.358], [4.699, 2.617, 10.144], [1.522, 7.66, 4.544]], "Si": [[0.95, 6.618, 3.387], [7.186, 6.632, 2.465], [9.836, 0.204, 1.193], [11.142, 5.43, 6.946], [9.375, 7.723, 10.404], [7.204, 1.393, 7.362], [10.794, 2.822, 5.189], [0.713, 9.584, 11.088], [5.603, 9.47, 9.287], [5.875, 3.855, 9.771], [4.686, 3.214, 2.6]]}}, "structure_relaxed_by_dft": {"cubic_cell_side_angstrom": 11.144, "positions_angstrom": {"Al": [[2.763, 8.003, 1.514], [10.499, 3.045, 2.067], [0.38, 3.769, 9.514], [2.672, 5.331, 5.362], [10.832, 9.107, 8.583], [6.151, 9.491, 6.315], [3.523, 3.898, 10.789], [5.424, 5.792, 4.487], [3.374, 8.305, 4.766], [7.886, 9.17, 1.609], [9.327, 5.012, 3.209], [1.235, 0.666, 8.66], [5.325, 8.822, 3.128], [2.89, 2.432, 5.1], [10.602, 11.059, 6.226], [2.768, 10.979, 6.668], [0.882, 8.578, 5.913], [2.244, 3.88, 2.534], [5.27, 6.698, 11.126], [7.05, 4.346, 6.935], [9.601, 1.853, 9.577], [8.591, 6.969, 7.272], [4.521, 1.015, 9.136], [8.724, 4.553, 11.038], [8.181, 9.781, 7.857]], "K": [[6.651, 0.724, 0.37], [1.421, 11.09, 3.34], [4.894, 6.476, 7.711], [2.002, 6.737, 9.457], [7.703, 1.501, 3.896]], "O": [[10.018, 1.421, 5.582], [9.84, 10.33, 7.706], [7.31, 10.962, 6.606], [10.973, 8.288, 10.365], [4.799, 10.674, 10.026], [7.575, 8.424, 6.78], [2.188, 9.176, 0.333], [1.272, 7.22, 1.956], [9.22, 6.179, 10.688], [4.852, 5.071, 10.305], [1.433, 5.799, 6.44], [3.268, 2.627, 3.346], [10.405, 1.354, 2.14], [5.414, 7.954, 9.895], [7.338, 2.667, 6.337], [0.05, 5.142, 8.513], [3.538, 8.703, 2.994], [7.129, 9.913, 9.198], [3.909, 6.627, 5.159], [10.59, 6.109, 3.559], [1.976, 5.259, 3.65], [10.954, 9.74, 5.195], [4.987, 4.531, 3.429], [0.887, 3.569, 1.615], [7.207, 3.756, 10.568], [8.267, 7.772, 2.551], [1.133, 2.513, 4.764], [0.207, 2.005, 9.016], [6.189, 9.494, 1.845], [5.747, 1.277, 8.003], [8.536, 8.775, 0.049], [2.971, 0.656, 8.381], [11.067, 10.268, 1.077], [8.592, 10.71, 1.989], [2.593, 9.368, 5.926], [9.903, 3.477, 10.261], [8.061, 5.457, 7.846], [10.107, 6.642, 6.464], [9.423, 0.741, 10.885], [5.198, 9.172, 4.879], [3.777, 6.884, 0.762], [1.029, 0.211, 6.99], [5.046, 9.373, 7.68], [10.59, 3.987, 6.267], [9.982, 3.426, 3.813], [0.676, 10.408, 9.619], [6.369, 5.483, 5.84], [9.283, 4.233, 1.568], [3.401, 3.879, 5.851], [3.429, 0.866, 5.508], [3.651, 3.84, 1.371], [8.38, 1.488, 8.43], [5.78, 2.177, 2.232], [0.84, 8.337, 7.63], [2.006, 3.999, 10.063], [9.218, 8.068, 8.723], [5.852, 4.011, 8.174], [5.839, 7.118, 3.332], [6.669, 6.304, 0.95], [7.669, 5.375, 3.352], [4.677, 2.611, 10.11], [1.518, 7.632, 4.521]], "Si": [[0.939, 6.587, 3.374], [7.163, 6.617, 2.457], [9.825, 0.202, 1.198], [11.082, 5.418, 6.925], [9.34, 7.707, 10.374], [7.188, 1.395, 7.333], [10.748, 2.81, 5.176], [0.722, 9.55, 11.041], [5.576, 9.456, 9.267], [5.854, 3.836, 9.727], [4.689, 3.21, 2.603]]}}, "run_times": ["melt and quench on the learned potential PET-MAD-S 1.6 (with VASP's single points, to correct its pressure), 6 runs (99 to 103 atoms): 3,264 to 3,842 s each on 4 vCPUs (Intel Xeon).", "r²SCAN+rVV10 relaxation in VASP, 6 runs (99 to 103 atoms): 284 to 1,566 s each on 16 vCPUs (AMD EPYC, Intel Xeon).", "r²SCAN response to a field in VASP, 4 runs (99 to 103 atoms): 983 to 2,082 s each on 16 vCPUs (AMD EPYC, Intel Xeon).", "r²SCAN+rVV10 force constants in VASP, 4 runs (99 to 103 atoms): 461 to 581 s each on 16 vCPUs (AMD EPYC, Intel Xeon).", "r²SCAN+rVV10 elastic constants in VASP, 6 runs (99 to 103 atoms): 587 to 1,118 s each on 16 vCPUs (AMD EPYC, Intel Xeon).", "HSE06 levels in VASP, 4 runs (99 to 103 atoms): 104 to 189 s each on 16 vCPUs (AMD EPYC, Intel Xeon).", "r²SCAN optical spectrum in VASP, 4 runs (99 to 103 atoms): 318 to 580 s each on 16 vCPUs (AMD EPYC, Intel Xeon).", "r²SCAN response to a field in VASP (again, by damped steps, as the Born charges had missed their sum rule) (99 atoms): 1,761 s on 16 vCPUs (AMD EPYC)."]}